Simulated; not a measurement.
{"formula": "YAm2O6", "space_group": "Immm", "property": "magnetic ordering temperature, exchange couplings and magnons", "method": {"name": "r²SCAN linear response, with a classical Monte Carlo", "program": "The DFT code and UppASD 6.0.2", "known_error": "Our tests had too few crystals with such spins to give its error, but a weak ferromagnet's temperature can be over ten times too high."}, "notes": ["These values belong to the calculated collinear order, which may well not be the real one, and another order would have others.", "The spins are turned slightly, with all the electrons free to relax, and the energy is mapped on E = −Σ J e·e over pairs of unit vectors, so a positive J favours parallel spins.", "The response is on a k-mesh of 972 points, with 102 empty bands and a smearing of 0.1 eV.", "The Curie–Weiss temperature is much rougher than an ordering temperature, and can have the wrong sign where couplings compete.", "An element's sites are numbered as they come in the structure.", "The remaining notes are on the crystal's structure and ground state.", "Nearly all the compounds of Am from which the hull is built are copies of like elements' compounds, so a missing competing phase is likelier than usual.", "A partly filled 5f shell has several states in r²SCAN, and a calculation can end in one that is up to 0.1 eV per atom above the lowest, with another gap and another ranking of the magnetic orders. In our tests against measurement, r²SCAN bound trivalent americium too weakly, by about 0.8 eV for each Am atom, and tetravalent by 0.4. So it can make americium divalent where it really isn't.", "r²SCAN can give a metal moments that are too large, or that the real one lacks, and can choose the wrong order."], "caution": "Some of these results are doubtful; see the notes after them.", "values": {"curie_temperature_K": null}, "structure": {"cell": {"a": 3.804, "b": 5.35, "c": 11.235}, "sites": [["Y", "2a", 0, 0, 0], ["Am", "4i", 0, 0, 0.3344], ["O", "4h", 0, 0.2425, 0.5], ["O", "8l", 0, 0.2536, 0.1706]], "relaxed_in": "r²SCAN", "starting_structure": "a guess, made by putting other elements into another crystal's structure, with its cell estimated from like compounds, by learned potentials and a fit to DFT's volumes"}, "ground_state": {"method": "r²SCAN", "program": "dft", "energy_above_hull_meV_per_atom": 0, "magnetic_order": "ferromagnetic"}, "notes_on_the_results": {"notes": ["Because of the f moments of Am, none of the figures below is given as a value.", "An oxide or a halide without a gap is often a false metal, whose couplings can be far from the real crystal's.", "In this calculation it is a metal. Its spins are Am 4.50 μB, with what they induce around them. The moments on O1 (0.17 μB) and O2 (0.20 μB) count as induced, and not as spins. Spin–orbit coupling is left out, and the functional describes the f moments of Am badly, so what follows may be far from the truth.", "The chief couplings in meV, each with the first atom's number of such neighbours: Am–Am +48.8 (1 at 3.72 Å), +30.1 (4 at 3.80 Å), +20.2 (2 at 3.80 Å), +3.8 (2 at 5.32 Å), +3.4 (2 at 5.35 Å), +0.9 (10 at 6.51 Å).", "All of one atom's couplings add up to: Am +240 meV. The model fades them out between 7 and 14 Å, and each sum is of the faded ones, though the chief couplings are given whole.", "In the model this order is stable against every small turn, so no spiral, canting or other order lies lower.", "In a classical Monte Carlo (UppASD) it orders at 699 K, against 927 K in mean field. The Curie–Weiss temperature is +927 K.", "Magnons, by UppASD's linear spin-wave theory without anisotropy: their band is 162 meV wide, and the stiffness D of ħω = Dq² is 302 meV Å². That is an exchange stiffness A of 9.5 pJ/m. The higher magnons would be broadened by the electrons' spin flips.", "The remaining notes are on the crystal's structure and ground state.", "The ground state's moments on americium are the spins alone, without the orbital moments that spin–orbit coupling brings. The real moments on americium, and their order, may be quite different, or they may vanish.", "r²SCAN puts the filled 5f levels of americium too high and the empty ones too low, which can close a gap, and then makes its magnetic order unreliable. Such salts are usually insulators, so the real crystal may well have a gap."]}, "run_times": {"this_property": ["r²SCAN single point (9 atoms, 128 k-points, spin-polarised, light settings): 10 s on 4 vCPUs (AMD EPYC).", "r²SCAN single point with exchange couplings (9 atoms, 972 k-points, spin-polarised): 15 min on 16 vCPUs (AMD EPYC).", "UppASD, classical Heisenberg Monte Carlo temperature scan with the model's ground state and spin waves (2 spins and 210 couplings per cell, supercells of some thousands of spins): 17 s on 16 vCPUs (Intel Xeon).", "Together these used 4.0 vCPU-hours."]}}